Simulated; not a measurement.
{"step": "cyclo[C(CCO)CCHCHCH]* → cyclo[C(C)CCHCHCH]* + CO*", "face": "Rh(211)", "about": "Part of a network of reactions for the thermal atomic layer deposition of Rh on itself. The slab was cut from the crystal at rev-vdW-DF2's lattice (a = 3.811 Å), and is 8.4 Å thick, with its lowest 50% of atoms held. It has (111) terraces three atoms wide, between (100) steps. In rev-vdW-DF2's tests of this slab with Cl, CO and an adatom, a finer k-mesh than the energies' moved an energy of adsorption by up to 0.02 eV (1.3%), a wider cell (where the site was the same) by 0.006 eV (0.4%), and more held layers by 0.03 eV (1.7%), where the percentages are of those energies' mean size. The clean slab has no moment in rev-vdW-DF2, but r²SCAN+rVV10 has a magnetic state that is 2 meV an atom lower, which isn't used.", "method": "Plane-wave PAW DFT in our DFT code. rev-vdW-DF2 made the structures and vibrations, from starts that learned potentials proposed, and r²SCAN+rVV10, optB88-vdW and RPBE are single points on those structures. optB88-vdW is close kin to rev-vdW-DF2, so their agreement shows little, and RPBE has no dispersion, so it binds large fragments too weakly. A star marks what is adsorbed. Each fragment is alone in its cell on a clean face, where a film that grows is crowded and rough. Energies are electronic, with no zero-point energy unless they say so. The slab is Rh72, with its lowest 36 atoms held, in a cell of 1.07 nm² by 25 Å, with a dipole correction. Its k-mesh is 2×2 shifted for structures and 3×3 for energies, which are extrapolated from a Gaussian smearing of 0.2 eV. Each energy had a search for lower electronic states. rev-vdW-DF2's also tested for a magnet, and the other methods have spin only where it found one. Wavenumbers are with the slab held still, so by the reduced mass the stretch of a bond to one of its atoms is too low, by up to about half where that atom is much the lighter. Reactants and products are each at their lowest found, and apart, from runs that aren't among those timed here. Atoms count as bonded within 1.22 times the sum of their covalent radii plus 0.1 Å, and hollows of different stacking aren't told apart.", "search": "The learned potential PET-MAD began 18 scans and 40 guesses with the bonds half made, and refined the lowest, which it also tried at 24 other places. Another learned potential climbed from 32 copies of the lowest tops. DFT tried 1 of the lowest paths, and a lower one may exist. Moves between sites and conformers are taken to be faster than the step. One calculator jumped between all these structures, which is the likely cause of any warning on its trajectory's energy.", "known_errors": ["Against 15 barriers of small molecules on Ru, Rh, Ir and NiAl, derived from measurements (three are those of functionals that match molecular beams, one of them RPBE), the mean absolute error was 0.41 eV (46% of the mean size) in rev-vdW-DF2, 0.50 (55%) in r²SCAN+rVV10, 0.35 (39%) in optB88-vdW and 0.16 (18%) in RPBE. On average rev-vdW-DF2 put the 7 from the gas 0.56 eV (77%) too low, the 5 splittings on the surface 0.29 eV (31%) too low and the 3 recombinations 0.28 eV (22%) too high. In rev-vdW-DF2, 29 differences between them of over 0.2 eV (0.87 on average) were 58% off, and 86% had the right sign. So rev-vdW-DF2 missed our pass mark (0.2 eV and 25%, with differences under 50% off and 85% right in sign). RPBE met it. Trends between faces are barely tested. No measured case had a halogen, a precursor or a large ligand, or was on Mo or a silicide.", "A random 162 steps were searched again on PET-MAD alone, about three times as hard and from another seed. In rev-vdW-DF2 its top was over 0.1 eV lower (about 14% of a typical barrier) in 24, and that much higher in 11. Only 10 of the lower ones were converged saddles that lead to the products, and those were at most 0.5 eV lower.", "As a test of the program alone, VASP made r²SCAN+rVV10 single points on the same structures for 1099 steps of smaller fragments without spin. Its barriers differed from our DFT code's by a mean 0.004 eV (0.6% of their mean size), and by at most 0.03."], "outcome": "The top is a saddle that was converged on DFT's forces, with a negative curvature along its mode. DFT relaxations from its two sides gave the structures before and after it. Those could stop at 0.05 eV/Å, so either may be a shelf and no true minimum.", "top_above_the_reactants_eV": {"rev-vdW-DF2": 0.37, "r²SCAN+rVV10": 0.37, "optB88-vdW": 0.41, "RPBE": 0.36, "range": "0.05 eV, 13% of their mean size (0.04 eV without RPBE)"}, "reaction_energy_eV": {"rev-vdW-DF2": -0.69, "r²SCAN+rVV10": -0.76, "optB88-vdW": -0.7, "RPBE": -0.91, "range": "0.22 eV, 29% of their mean size (0.07 eV without RPBE)", "signs": "agree"}, "rates": {"about": "By transition-state theory, at kT/h over the highest in free energy of the top and the two sides, with no tunnelling, diffusion or count of equivalent paths. Where two fragments meet, a constant is per site, and is to be multiplied by both coverages. The adsorbate's atoms vibrate harmonically on a rigid slab, with imaginary modes and those under 50 cm⁻¹ raised to that, which understates the entropy of what is loosely bound.", "°C": [200, 300, 400], "forward": {"rev-vdW-DF2_zero_point_change_to_the_top_eV": -0.05, "rev-vdW-DF2_prefactor_over_the_top_at_300_°C_per_s": "7.3e+12", "log10_rate_constant_per_s": {"rev-vdW-DF2": [9.3, 10.0, 10.5], "r²SCAN+rVV10": [9.4, 10.0, 10.5], "optB88-vdW": [9.0, 9.7, 10.2], "RPBE": [9.5, 10.1, 10.6], "range": [0.5, 0.4, 0.4], "range_without_RPBE": [0.4, 0.3, 0.3]}}, "backward": {"rev-vdW-DF2_zero_point_change_to_the_top_eV": -0.02, "rev-vdW-DF2_prefactor_over_the_top_at_300_°C_per_s": "3.6e+12", "log10_rate_constant_per_s": {"rev-vdW-DF2": [1.5, 3.4, 4.8], "r²SCAN+rVV10": [0.7, 2.8, 4.3], "optB88-vdW": [1.0, 3.0, 4.5], "RPBE": [-0.8, 1.6, 3.2], "range": [2.3, 1.8, 1.6], "range_without_RPBE": [0.8, 0.6, 0.5]}}}, "in_rev-vdW-DF2": {"apart": {"cyclo[C(CCO)CCHCHCH]*": "C to 2 Rh (×3); C to 1 Rh (×3); C to 3 Rh", "cyclo[C(C)CCHCHCH]*": "C to 3 Rh; C to 1 Rh (×4); C to 2 Rh", "CO*": "C to 2 Rh"}, "along_the_path": {"before": {"eV_against_the_top_on_the_structures_mesh": -0.37, "parting_C2–C3_Å": 1.49, "bonded": "C to 2 Rh (×3); C to 1 Rh (×3); C to 3 Rh"}, "top": {"eV_against_the_top_on_the_structures_mesh": 0.0, "parting_C2–C3_Å": 1.85, "bonded": "C to 2 Rh; C to 3 Rh (×2); C to 1 Rh (×4)"}, "after": {"eV_against_the_top_on_the_structures_mesh": -1.09, "parting_C2–C3_Å": 3.77, "bonded": "C to 2 Rh (×2); C to 3 Rh; C to 1 Rh (×4)"}}, "at_the_top": {"bonds_to_the_slab_Å": {"C2–Rh(s)": [1.99, 2.23], "C3–Rh(s)": [1.96, 2.15, 2.16], "C4–Rh(s)": [2.25], "C5–Rh(s)": [1.99, 2.38, 2.48], "C6–Rh(s)": [2.32], "C8–Rh(s)": [2.25], "C10–Rh(s)": [2.09]}, "own_bonds_Å": {"O1–C2": 1.19, "C2–C3": 1.85, "C3–C4": 1.45, "C4–C5": 1.48, "C5–C6": 1.47, "C6–C8": 1.44, "C4–C10": 1.47, "C8–C10": 1.46}, "bader_charge_e": -0.88, "bader_charges_e": {"O1": -1.08, "C2": 0.82, "C3": -0.29, "C4": -0.06, "C5": -0.2, "C6": -0.1, "C8": -0.1, "C10": -0.1}, "work_function_eV": {"clean": 5.15, "with_it": 4.91}, "d_band_centre_of_the_bonded_atoms_when_clean_eV": -1.77, "largest_move_of_a_slab_atom_Å": 0.19, "wavenumbers_cm-1": "426i 87 149 176 222 246 278 309 324 370 388 479 559 570 603 706 742 763 782 842 896 966 1017 1051 1127 1177 1273 1291 1314 1696 3061 3082 3095", "structure_Å": "O1 0.00 0.00 1.93; C2 0.10 -0.64 0.92; C3 1.82 -0.77 0.26; C4 2.44 -1.94 0.85; C5 3.84 -2.27 0.52; C6 4.12 -3.56 1.18; H7 5.13 -3.87 1.44; C8 2.94 -3.99 1.88; H9 2.94 -4.69 2.72; C10 1.88 -3.00 1.69; H11 1.12 -2.81 2.46; Rh(s) 0.37 -0.21 -1.24; Rh(s) -1.05 -1.99 0.04; Rh(s) 2.46 -1.98 -1.40; Rh(s) 2.82 0.68 -0.62; Rh(s) 4.57 -3.67 -1.40; Rh(s) 4.95 -1.10 -0.63; Rh(s) 3.13 -5.36 0.11; Rh(s) 0.92 -3.83 0.03"}}, "run_times": ["a search for a fragment's poses with the learned potential PET-MAD (83 atoms): 923 s on 16 vCPUs (AMD EPYC).", "a search for a step's saddles with the learned potential PET-MAD (83 atoms): 765 s on 16 vCPUs (Intel Xeon).", "rev-vdW-DF2 search for a saddle and its ends in our DFT code, with the learned potential PET-MAD choosing the steps (83 atoms): 952 s on 16 vCPUs (Intel Xeon).", "rev-vdW-DF2 relaxation of a slab in our DFT code (72 atoms): 34 s on 16 vCPUs (AMD EPYC).", "rev-vdW-DF2 single point on a slab in our DFT code, with a search for lower electronic states, 3 runs (72 to 83 atoms): 25 to 1,080 s each on 16 vCPUs (AMD EPYC, Intel Xeon).", "r²SCAN+rVV10 single point on a slab in our DFT code, with a search for lower electronic states, 2 runs (72 to 83 atoms): 122 to 267 s each on 16 vCPUs (AMD EPYC).", "optB88-vdW single point on a slab in our DFT code, with a search for lower electronic states, 2 runs (72 to 83 atoms): 38 to 79 s each on 16 vCPUs (AMD EPYC).", "RPBE single point on a slab in our DFT code, with a search for lower electronic states, 2 runs (72 to 83 atoms): 29 to 64 s each on 16 vCPUs (AMD EPYC, Intel Xeon).", "searches for saddles and their ends with a learned potential, and not DFT (83 atoms): 30 s on one shared H100.", "rev-vdW-DF2 force constants of an adsorbate by finite differences in our DFT code, 2 runs (83 atoms): 505 to 1,201 s each on 16 vCPUs (AMD EPYC, Intel Xeon)."]}